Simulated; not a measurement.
{"formula": "Sr2Sc2O5", "space_group": "C2/m", "property": "large polarons", "method": {"name": "r²SCAN, by Fröhlich's model and Feynman's solution of it, from the band masses, the Born charges and the vibrations at Γ", "program": "dft", "known_error": "In our tests on six simple semiconductors and halides, the electrons' coupling lay within 20% of the value that follows from measurements in five (listed by Devreese, arXiv:cond-mat/0004497) and was half of it in CuCl (whose measured phonon we took from memory), and holes, edges of d or f bands and compounds of Pb, Bi or Po weren't tested."}, "notes": ["Masses are in electron masses, at the polar phonons' energy from each band edge, and α is the Fröhlich coupling. The model leaves out short-range forces, which can trap a carrier whatever its α.", "Here k is in the reciprocal vectors of the cell that is given.", "The remaining notes are on the crystal's structure and ground state.", "The gap in r²SCAN is typically 20 to 30% too narrow, by our tests."], "structure": {"cell": {"a": 11.486, "b": 4.15, "c": 6.101, "beta": 114.1}, "sites": [["Sr", "4i", 0.3861, 0, 0.6888], ["Sc", "4i", 0.1429, 0, 0.8654], ["O", "2a", 0, 0, 0], ["O", "4i", 0.1483, 0, 0.5502], ["O", "4i", 0.3387, 0, 0.0712]], "relaxed_in": "r²SCAN", "starting_structure": "a calculated one from the Alexandria database"}, "values": {"electron_frohlich_coupling": 2.71, "electron_polaron_binding_meV": 188, "electron_polaron_mass_m_e": 1.7, "hole_frohlich_coupling": 4.09, "hole_polaron_binding_meV": 289, "hole_polaron_mass_m_e": null, "mean_longitudinal_polar_phonon_meV": 66}, "ground_state": {"method": "r²SCAN", "program": "dft", "energy_above_hull_meV_per_atom": 92, "magnetic_order": "none"}, "notes_on_the_results": {"notes": ["ε∞ is 3.73 and ε₀ is 13.4, and 1/ε∞ − 1/ε₀, as a mean over directions, is 0.193. The longitudinal polar modes that screen most lie between 29 and 87 meV. One mean stands for them only roughly.", "Electrons, at a point near k = (1, 0.31, 0): the conductivity mass is 0.94, and α uses ⟨√m⟩² = 0.93. Summed over the polar modes, α is 2.71, and with a mean phonon of 67 meV the length √(ħ/2mω) is 7.8 Å. The polaron is bound by 188 meV, and its mass is 1.7.", "Holes, at the zone-boundary point k = (0, 0, 0.5): the conductivity mass is 1.7, and α uses ⟨√m⟩² = 2.1. Summed over the polar modes, α is 4.09, and with a mean phonon of 67 meV the length √(ħ/2mω) is 5.2 Å. The polaron is bound by 289 meV, and its mass is 6.2. With the band's anisotropy, the coupling adds to the polaron's mass, to first order, as α = 5.58 would in a round band. By direction and band, the masses run from about 0.65 to 7.5 or more, so one mass stands for them only roughly. The polaron's mass counts as no value, since at so strong a coupling it rises steeply with any error in α, and the carrier may trap itself. Another valley at Γ, 0.07 eV further from the gap, is left out.", "Each band within 0.12 eV of an edge is calculated out to 0.4 Å⁻¹ from it, and interpolated smoothly between the calculated directions. The conductivity mass is from the carriers' mean squared speed in those bands, by Boltzmann's weights. Their kT is set to two fifths of the phonons' energy, so that a parabolic band's current would be carried at that energy.", "For the coupling and the range of masses, a band is taken as a parabola in each direction, which understates α and the polaron's mass where it flattens further out. Where it doesn't reach the phonons' energy, the parabola is fitted where it comes nearest to that, and is rough. In the coupling, a split-off band counts by its Boltzmann factor at 300 K, or is left out if it's over 0.04 eV away and flat in some direction. A polaron's mass is the conductivity mass times the factor that Feynman's whole solution gives for the ellipsoid that best fits its band."]}, "run_times": {"this_property": ["r²SCAN DFPT Γ-point phonons, permittivity and Born charges with their ground state (9 atoms, 72 k-points, further k-points of its own for the field's response): 18 s on 16 vCPUs (AMD EPYC).", "r²SCAN single point with band energies (9 atoms, 72 k-points, bands at 196 k-points): 7 s on 16 vCPUs (AMD EPYC).", "r²SCAN single point with band energies, 3 runs (9 atoms, 72 k-points): from 5 s (bands at 5 k-points) to 9 s (bands at 105 k-points) on 4 vCPUs, summing to 20 s.", "r²SCAN single point with band energies (9 atoms, 72 k-points, bands at 169 k-points): 15 s on 4 vCPUs (Intel Xeon).", "Together these used 9.0 vCPU-minutes."]}}